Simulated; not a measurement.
{"formula": "MnAlF5", "space_group": "Immm", "property": "Bader charges", "method": {"name": "r²SCAN+U (U = 1.7 eV on Mn), with Bader's analysis of the density", "program": "our DFT code", "known_error": "In our tests on over 100 crystals, our DFT code's and VASP's mean charges of an element differed by 0.01 e in the median, and by about 0.3 e at most, in perchlorates, where our DFT code's match a calculation with all the electrons."}, "notes": ["A Bader charge is not an oxidation state: in a salt it's usually smaller, and in an alloy it also counts how the atoms share the space.", "Our own script averages the atoms' charges, and gives any maximum of the density on a bond between two like atoms of a non-metal or metalloid to those atoms.", "The remaining notes are on the crystal's structure and ground state.", "In our tests on five chlorides and bromides, the gap in r²SCAN with a U was up to 1.5 eV too narrow. We have tested no fluoride, whose gap may be several eV too narrow.", "r²SCAN+U can choose the wrong magnetic order, or give one to a crystal that really has none."], "structure": {"cell": {"a": 3.593, "b": 6.26, "c": 7.597}, "sites": [["Mn", "2a", 0, 0, 0], ["Al", "2c", 0.5, 0.5, 0], ["F", "2d", 0.5, 0, 0.5], ["F", "4h", 0, 0.2909, 0.5], ["F", "4i", 0, 0, 0.266]], "relaxed_in": "r²SCAN+U (U = 1.7 eV on Mn)", "starting_structure": "a calculated one from the Alexandria database"}, "values": {"mean_charges_e": {"Mn": 1.69, "Al": 2.65, "F": -0.87}, "mean_basin_volumes_Å3": {"Mn": 10.5, "Al": 3.0, "F": 14.4}}, "ground_state": {"method": "r²SCAN+U", "program": "our DFT code", "energy_above_hull_meV_per_atom": 14, "magnetic_order": "antiferromagnetic"}, "run_times": {"this_property": ["Our DFT code, r²SCAN+U single point with Bader charges (14 atoms, 288 k-points, spin-polarised): 17 s on 16 vCPUs (AMD EPYC)."]}}